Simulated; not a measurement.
{"formula": "Zr6Ru5Ir", "space_group": "Immm", "property": "plasma frequency and Fermi velocity", "method": {"name": "r²SCAN", "program": "The DFT code and BoltzTraP2 26.3.1", "known_error": "In our tests on 28 metals, its plasma frequencies missed the measured ones by 13% in the median and were mostly too high, most of all in the magnets Fe and FeSn, at 1.7 and 2.6 times the measured."}, "notes": ["BoltzTraP2 interpolated the bands from 8410 irreducible k-points. The sums over the Fermi surface are at 300 K, without spin–orbit coupling. The plasma frequency is Drude's, unscreened. All electrons are taken to have one mean free path λ, which isn't calculated. Correlations that make electrons heavier are left out."], "structure": {"cell": {"a": 4.61, "b": 6.545, "c": 13.828}, "sites": [["Zr", "4g", 0, 0.2478, 0], ["Zr", "8l", 0, 0.2511, 0.3325], ["Ru", "2b", 0, 0.5, 0.5], ["Ru", "4i", 0, 0, 0.1667], ["Ru", "4j", 0.5, 0, 0.3337], ["Ir", "2c", 0.5, 0.5, 0]], "relaxed_in": "r²SCAN", "starting_structure": "a calculated one from the Alexandria database"}, "values": {"plasma_frequency_eV": 4.31, "rms_fermi_velocity_1e5_m_per_s": 5.49, "resistivity_times_mean_free_path_1e-16_ohm_m2": 16.2, "lowest_plasma_frequency_eV": 4.19, "highest_plasma_frequency_eV": 4.51, "resistivity_times_mean_free_path_along_best_axis_1e-16_ohm_m2": 14.1, "resistivity_times_mean_free_path_along_worst_axis_1e-16_ohm_m2": 17.8}, "ground_state": {"method": "r²SCAN", "program": "dft", "energy_above_hull_meV_per_atom": 17, "magnetic_order": "none"}, "notes_on_the_results": {"notes": ["The plasma frequency is 4.51 eV along b, 4.24 along a and 4.19 along c, with a root mean square of 4.31. On their own k-mesh, these sums have 0.41 states per eV and atom at the Fermi level.", "The resistivity times λ is 14.1 × 10⁻¹⁶ Ω m² along b, 17.2 along a and 17.8 along c, with a harmonic mean of 16.2."]}, "run_times": {"this_property": ["r²SCAN single point with band energies, 23 runs (12 atoms, 192 k-points): from 9 s (bands at 66 k-points) to 54 s (bands at 934 k-points) on 16 vCPUs (AMD EPYC), summing to 12 min.", "BoltzTraP2, band interpolation and Boltzmann transport, 5 runs (12 atoms): from 3 s (9 bands, 66 irreducible k-points) to 55 s (11 bands, 3,112 irreducible k-points) on 4 vCPUs (Intel Xeon), summing to 81 s.", "BoltzTraP2, band interpolation and Boltzmann transport (12 atoms, 11 bands, 8,410 irreducible k-points): 4.2 min on 32 vCPUs (AMD EPYC).", "Together these used 5.5 vCPU-hours."]}}